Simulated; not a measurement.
{"formula": "Na2PdSe2", "space_group": "Cmc2_1", "property": "lattice thermal conductivity", "of": {"temperature_K": 600}, "method": {"name": "the phonons' Boltzmann equation with three-phonon, four-phonon and isotope scattering, and wave-like tunnelling between branches, on forces from r²SCAN", "program": "The DFT code, phono3py 4.13 and FourPhonon 1.3, with our own scripts for the force constants", "known_error": "In our tests near 300 K, some in PBEsol, crystals that were too anharmonic for this method or had imaginary modes came out at 0.3 to 4 times the measured value."}, "notes": ["The crystal is taken as perfectly ordered, and any mixing of its elements on one kind of site, as in a solid solution, would usually lower the conductivity, and greatly if their masses differ widely.", "An element's sites are numbered in the order in which the structure lists them.", "Wavevectors q are in the reciprocal axes of the conventional cell."], "caution": "Some of these results are doubtful; see the notes after them.", "values": {"conductivity_W_per_m_K": null}, "structure": {"cell": {"a": 3.711, "b": 10.707, "c": 11.319}, "sites": [["Na", "4a", 0, 0.0634, 0], ["Na", "4a", 0, 0.3242, 0.2205], ["Pd", "4a", 0, 0.3648, 0.8788], ["Se", "4a", 0, 0.0468, 0.2592], ["Se", "4a", 0, 0.2225, 0.4998]], "relaxed_in": "r²SCAN", "starting_structure": "a calculated one from the Materials Project"}, "ground_state": {"method": "r²SCAN", "program": "dft", "energy_above_hull_meV_per_atom": 0, "magnetic_order": "none"}, "notes_on_the_results": {"notes": ["The conductivity isn't settled, since in displacements as large as thermal motion's at 600 K the cubic forces are 33.5% of the harmonic ones, and we trust force constants of the lattice at rest only up to 30%. The fitted force constants give no imaginary phonon.", "Its phonons' widths are on average 9.8% of their frequencies, where we trust this perturbation theory only up to 8%. Without four-phonon scattering, whose calculated rates are unsure once they are so high, the mean width would be 6.1%. The solution itself came to 0.84 W/(m K), as a mean over directions. That and the figures below may be far off, and count as no values. In our tests, crystals that were too anharmonic mostly came out at 0.4 to 0.9 times their measured conductivities, but CuI at 4 times. The force constants were fitted to the forces in 142 randomly displaced supercells, with Born charges found by perturbation theory with r²SCAN.", "By direction, the solution came to 1.67 W/(m K) along a, 0.45 along b and 0.41 along c.", "The heat capacity is 1.82 MJ/(m³ K). In displacements as large as classical thermal motion's, the cubic forces are 33% of the harmonic ones. The strongest bonds set that figure, which says little of a loosely held atom. Over all the modes, most of which carry little heat, the phonons' widths are on average 9.8% of their frequencies, and would be 6.1% without four-phonon scattering. Four-phonon collisions make 25% of the scattering of those that carry the heat.", "Half of the heat is carried by phonons below 50 cm⁻¹, and nine tenths below 105, in a spectrum that reaches 249. Half is carried by free paths of over 4.2 nm, in modes that hold 2.0% of the heat capacity. Half is carried by phonons that are faster than 1.9 km/s, and half by those that live longer than 1.8 ps. These medians follow whichever modes still carry the heat, so more scattering can raise them. Those figures are of the mean over directions. In the worst one, half of the heat is carried by modes that hold 0.25% of the heat capacity, and the carriers' velocities have a median component that way of 1.3 km/s, and their lifetimes a median of 4.3 ps. In the best, those are 2.0%, 2.0 km/s and 1.5 ps.", "By frequency, in steps of 20 cm⁻¹ from zero, the shares of the heat are 12, 29, 24, 16, 8, 4 and 2%, with 4% above 140. By branch, counted from the lowest at each wavevector, the first 6 carry 12, 21, 21, 13, 9 and 3%, and the other 24 together 20%.", "These are the 8 modes with the largest shares of the heat on this mesh of 850 wavevectors, each with its number of equivalent wavevectors, its frequency, speed and lifetime, and their joint share: branch 3 at q = (1/17, 0, 0), ×2, 25 cm⁻¹, 4.6 km/s, 23 ps, 5.5%; branch 2 at q = (1/17, 1/5, 1/5), ×8, 23 cm⁻¹, 2.4 km/s, 9.8 ps, 2.2%; branch 2 at q = (0, 0, 1/5), ×2, 11 cm⁻¹, 1.9 km/s, 45 ps, 2.1%; branch 3 at q = (1/17, 0, 1/5), ×4, 27 cm⁻¹, 4.0 km/s, 4.9 ps, 1.7%; branch 2 at q = (0, 1/5, 0), ×2, 12 cm⁻¹, 1.8 km/s, 36 ps, 1.7%; branch 3 at q = (1/17, 1/5, 0), ×4, 30 cm⁻¹, 3.9 km/s, 4.6 ps, 1.5%; branch 5 at q = (2/17, 1/5, 1/5), ×8, 52 cm⁻¹, 3.7 km/s, 3.0 ps, 1.4%; branch 5 at q = (2/17, 0, 1/5), ×4, 50 cm⁻¹, 4.1 km/s, 4.3 ps, 1.2%. The modes nearest Γ also stand for the longer waves that the mesh misses, so their shares, and those of the lowest frequencies, depend on the mesh. The four-phonon rates are sampled at random, so the lifetime and share of a mode that is scattered mostly that way can be far off.", "It would be 32% higher without four-phonon scattering, the same with one isotope of each element, and 1% lower by relaxation times, which treat every collision as resisting the flow. Tunnelling between modes gives 25% of it, or 0.21 W/(m K), which is left out of the shares of the heat above. Our own correction for the longest sound waves, which phono3py's mesh samples poorly, gives 7% of the conductivity. In grains of 100 nm, whose walls scatter every phonon, it is 0.77 W/(m K), or 92% as much. That includes 0.21 W/(m K) of tunnelling, which was calculated again with the walls' scattering added to the modes' widths. Of the heat in those grains, tunnelling aside, half is carried below 52 cm⁻¹ and nine tenths below 110, and the lowest three branches carry 51%. With tunnelling, the conductivity within such a grain is 1.54 W/(m K) along a, 0.40 along b and 0.37 along c. Tunnelling isn't calculated again for the mean values without four-phonon scattering and with one isotope of each element, but is held at 0.21 W/(m K).", "By the fitted force constants, the lowest optical mode at Γ is 26 cm⁻¹, moving the atoms mostly along a, with 53% of its kinetic energy on Se (27% on Se1 and 26% on Se2), 37% on Pd and 10% on Na; and the lowest mode of the waves that double the cell, at q = (0, 0, 1/2), is 18 cm⁻¹, moving the atoms mostly along a, with 52% of its kinetic energy on Se (26% on Se1 and 26% on Se2), 36% on Pd and 13% on Na. Under 40 cm⁻¹ the fit can be off by tens of cm⁻¹, and can hide a weak instability. A mode can be low because its atoms are heavy, so these shares needn't show which atom is held most loosely.", "At 600 K its phonons are strongly damped. Heat then also shifts their frequencies, which is left out, and can change the value by a third or more.", "A separate calculation of its harmonic spectrum, by frozen waves, found no imaginary mode at its own wavevectors.", "The remaining notes are on the crystal's structure and ground state.", "An estimate puts this formula's other structure higher. It rests on a stored DFT result in the DFT code's r²SCAN+rVV10, shifted by a fit to the scale of the DFT code's r²SCAN. Only the shift depends on a structure that a learned potential relaxed.", "At its size, the gap in r²SCAN is typically 20 to 40% too narrow, by our tests, and can be under half the real one."]}, "run_times": {"this_property": ["Drawing of randomly displaced supercells: 2 s on 4 vCPUs (AMD EPYC).", "r²SCAN single point, 120 runs: from 9 s (40 atoms, 10 k-points) to 29 s (50 atoms, 16 k-points) on 16 vCPUs (AMD EPYC), summing to 30 min.", "r²SCAN single point, 26 runs (30 atoms): from 23 s to 29 s (both of those: 12 k-points) on 4 vCPUs (AMD EPYC), summing to 11 min.", "r²SCAN DFPT permittivity and Born charges with their ground state (10 atoms, 96 k-points, further k-points of its own for the field's response): 36 s on 16 vCPUs (AMD EPYC).", "phono3py and FourPhonon, phonon Boltzmann transport with three-phonon scattering and randomly sampled four-phonon processes, after a fit of force constants to given forces (10 atoms, 850 three-phonon q-points): 3.3 min on 16 vCPUs (AMD EPYC).", "Together these used 9.7 vCPU-hours."]}}